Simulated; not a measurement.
{"material": "amorphous Sb₄₄Se₅₆", "family": "infrared chalcogenide glasses", "design": {"base": "Se", "second": "Sb", "second_percent": 44, "third": null, "third_percent": 0, "fourth": null, "fourth_percent": 0}, "nominal_atomic_percent": {"Sb": 44.0, "Se": 56.0}, "method": "One cell of this glass, which learned potentials quenched from the melt and DFT then relaxed. One cell's values scatter about the glass's. The melts were cooled under a load, which was chosen to bring six trial glasses near their measured densities. So fast a quench leaves more disorder than a real glass has, and the composition may really crystallise or unmix. VASP then calculated the cells in r²SCAN+rVV10 at one k-point, without spin. A cell counts as relaxed if no force is over 0.15 eV/Å. A learned potential proposes how the ions follow a strain or a field, and directions in which it slides are pinned. That can leave one cell's modulus a fifth too high. The moduli are Voigt's averages, an upper bound. Neighbours are counted within 0.4 Å of the sum of their covalent radii but not across four-membered rings, and their means are over the atoms. The mean bond length averages each kind of bond's median. The formation energy is from the elements' crystals and molecules, whose runs had their own cutoff and k-meshes, with no correction. The electrons' responses are plain r²SCAN's. The spectrum is of independent electrons on a finer mesh, with the empty bands raised by HSE06's shift. Tauc's line is fitted where α is 100,000 to 400,000 per cm. The index is at 1550 nm, from that spectrum alone. The index leaves out the defects' absorption, below the Tauc gap or under 0.25 eV in r²SCAN. A nearly gapless cell's index can be a fifth from the others'.", "check_against_measurements": {"summary": "Against measurements on chalcogenide films and glasses, this method's mean error, and its root-mean-square error in a change, were: density 3% low and 4% (32 cases, and 1 with no value); Young's modulus 14% low and 20% (32 cases); index 7% high and 11% (18 cases); dielectric constant κ 4% high and 24% (8 cases, and 2 with no value); Tauc gap 22% low and 29% (27 cases). Over amorphous materials of all sorts, they were 1% high and 2% for 50 bond lengths, and 1% high and 13% for 53 coordination numbers. Between like materials the Tauc gap did no better than predicting no change. There were too few cases to judge dielectric constant κ. No formation energy or thermal conductivity was compared.", "properties": {"density": {"bar": "met", "least_change_taken_as_resolved": "10%"}, "Young's modulus": {"bar": "missed, with an error in a change of 20%, against a bar of 13% and 44% for predicting no change", "least_change_taken_as_resolved": "22%"}, "refractive index": {"bar": "missed, with an error in a change of 11%, against a bar of 3.5% and 22% for predicting no change", "least_change_taken_as_resolved": "13%"}, "mean bond length": {"bar": "missed, with an error in a change of 2.7% among films, against a bar of 2% and 22% for predicting no change", "least_change_taken_as_resolved": "4%"}, "mean coordination number": {"bar": "missed, with an error in a change of 13% (15% among films), against a bar of 10% and 69% for predicting no change", "least_change_taken_as_resolved": "17%"}}, "failed": {"Tauc gap, between like materials": "an error in a change of 29%, against a bar of 9% and 24% for predicting no change"}}, "atoms_in_the_cell": {"Sb": 44, "Se": 56}, "density_g_per_cm3": 5.254, "youngs_modulus_gpa": 23.147, "mean_coordination": 2.58, "mean_bond_length_angstrom": 2.667, "formation_energy_ev_per_atom": -0.169, "refractive_index": 3.548, "tauc_gap_ev": 1.07, "bulk_modulus_gpa": 16.701, "shear_modulus_gpa": 9.12, "hse06_gap_between_levels_at_gamma_ev": 0.859, "failures": ["It gave no response to a field. Its ε∞ was very uneven or far too large, as a level in the gap can make it, and is left out."], "structure_from_the_learned_potential": {"cubic_cell_side_angstrom": 14.521, "positions_angstrom": {"Sb": [[8.267, 5.951, 5.084], [8.737, 9.015, 12.695], [7.32, 0.721, 0.148], [9.965, 0.936, 2.81], [1.431, 4.085, 2.236], [10.06, 0.968, 10.287], [12.866, 6.963, 12.899], [6.04, 12.141, 8.075], [5.382, 12.397, 5.321], [9.32, 11.599, 9.838], [9.616, 4.685, 11.881], [13.588, 2.706, 12.338], [13.027, 13.537, 1.205], [2.411, 8.754, 12.428], [6.507, 1.514, 8.866], [7.65, 10.783, 6.083], [5.827, 8.253, 0.563], [4.319, 13.031, 1.867], [13.488, 1.999, 4.023], [5.17, 6.835, 9.901], [5.108, 0.861, 3.377], [1.294, 11.471, 10.02], [3.466, 6.436, 6.681], [0.716, 7.58, 9.409], [8.655, 2.16, 5.636], [10.789, 6.084, 8.41], [2.349, 14.168, 12.672], [5.823, 11.419, 12.289], [12.399, 9.218, 5.973], [9.23, 13.201, 13.62], [13.545, 8.034, 2.044], [1.492, 10.912, 2.463], [0.039, 6.462, 5.252], [5.815, 3.817, 12.847], [10.128, 5.836, 1.255], [6.268, 4.64, 2.015], [10.753, 12.339, 5.084], [12.705, 13.421, 12.668], [2.292, 4.354, 13.193], [2.587, 0.88, 8.805], [13.923, 14.025, 7.355], [4.712, 8.545, 4.335], [13.361, 13.503, 4.561], [12.11, 3.083, 7.268]], "Se": [[14.518, 0.312, 11.214], [7.767, 13.227, 11.239], [0.277, 6.719, 0.142], [3.73, 13.673, 10.48], [3.916, 9.924, 14.228], [11.838, 11.357, 7.314], [11.879, 2.878, 9.928], [10.961, 0.948, 12.827], [1.692, 13.358, 1.578], [9.081, 2.535, 1.049], [0.861, 2.555, 0.024], [10.74, 0.927, 6.755], [11.173, 8.084, 0.137], [7.558, 11.002, 14.24], [8.49, 7.237, 2.79], [1.478, 1.842, 3.527], [7.783, 14.048, 7.626], [13.551, 4.675, 3.118], [3.342, 5.214, 8.925], [7.977, 3.413, 7.815], [11.085, 10.039, 3.901], [4.171, 6.772, 12.282], [6.087, 9.85, 2.604], [3.301, 9.755, 10.166], [6.103, 4.475, 4.606], [0.246, 11.354, 4.737], [4.656, 2.632, 1.453], [12.502, 1.6, 1.568], [10.667, 10.45, 11.738], [7.418, 1.943, 12.263], [10.281, 7.014, 10.847], [11.332, 13.344, 9.697], [1.159, 11.732, 12.619], [8.301, 5.722, 13.883], [7.404, 14.147, 2.899], [14.479, 2.085, 7.073], [1.487, 8.257, 6.989], [1.95, 13.619, 7.025], [0.533, 4.602, 11.291], [1.31, 7.789, 3.416], [7.025, 9.441, 10.78], [13.819, 9.683, 9.854], [4.519, 1.597, 7.223], [10.201, 8.059, 6.908], [3.694, 2.67, 11.808], [13.967, 10.361, 0.934], [3.525, 10.606, 5.352], [1.951, 4.698, 5.537], [10.106, 4.066, 4.583], [13.382, 5.905, 8.449], [6.511, 8.439, 6.224], [4.323, 6.362, 1.531], [10.428, 13.037, 1.772], [6.774, 4.881, 10.6], [11.843, 4.64, 13.493], [4.913, 13.671, 13.915]]}}, "structure_relaxed_by_dft": {"cubic_cell_side_angstrom": 14.567, "positions_angstrom": {"Sb": [[8.097, 6.042, 5.171], [8.978, 8.788, 12.717], [7.308, 0.734, 0.324], [10.191, 0.947, 2.801], [1.822, 3.863, 2.172], [10.083, 0.983, 10.441], [12.8, 6.891, 13.075], [5.946, 12.499, 8.013], [5.384, 12.539, 5.212], [9.355, 11.557, 10.009], [9.648, 4.743, 12.101], [13.384, 2.501, 12.195], [13.386, 13.554, 1.001], [2.491, 8.744, 12.552], [6.158, 1.915, 9.053], [7.657, 11.006, 6.169], [5.806, 8.397, 0.712], [4.56, 13.118, 1.781], [13.726, 2.076, 3.937], [5.266, 6.872, 10.049], [4.997, 0.894, 3.402], [1.366, 11.377, 9.932], [3.655, 6.364, 6.827], [0.783, 7.493, 9.395], [8.228, 2.054, 5.833], [11.251, 5.617, 8.135], [2.335, 14.143, 12.707], [5.978, 11.374, 12.357], [12.622, 9.186, 5.767], [9.138, 13.132, 13.966], [13.857, 8.06, 2.092], [1.7, 11.117, 2.457], [0.264, 6.453, 5.219], [5.755, 3.746, 12.905], [10.067, 5.88, 1.374], [6.202, 4.733, 2.165], [10.823, 12.324, 5.093], [12.884, 13.296, 12.544], [2.162, 4.303, 13.094], [2.346, 0.983, 8.841], [13.706, 14.369, 7.229], [4.71, 8.663, 4.633], [13.373, 13.509, 4.351], [11.866, 3.498, 6.084]], "Se": [[14.386, 0.251, 10.994], [7.735, 13.183, 11.351], [0.33, 6.674, 0.141], [3.602, 13.767, 10.375], [3.821, 9.965, 14.436], [11.893, 11.175, 7.242], [11.862, 2.899, 10.08], [11.032, 0.62, 12.927], [1.594, 13.464, 1.337], [9.299, 2.376, 0.887], [1.053, 2.519, 0.019], [10.581, 1.368, 6.853], [11.219, 8.088, 0.34], [7.432, 11.037, 14.486], [8.342, 7.308, 2.854], [1.724, 1.719, 3.595], [7.642, 14.501, 8.013], [13.903, 4.623, 3.103], [3.392, 5.224, 9.116], [7.723, 3.641, 7.847], [11.16, 10.08, 3.822], [4.401, 6.894, 12.472], [5.981, 9.962, 2.829], [3.368, 9.675, 10.217], [5.811, 4.684, 4.73], [0.305, 11.475, 4.734], [4.626, 2.693, 1.485], [12.78, 1.482, 1.414], [10.759, 10.565, 11.958], [7.453, 1.92, 12.382], [10.27, 7.06, 11.068], [11.221, 13.411, 9.519], [1.189, 11.687, 12.53], [8.229, 5.777, 14.094], [7.523, 14.5, 3.081], [14.235, 2.343, 6.946], [1.666, 8.226, 7.005], [1.678, 13.79, 7.057], [0.352, 4.439, 11.239], [1.569, 7.907, 3.389], [7.176, 9.4, 10.876], [13.903, 9.574, 9.858], [4.295, 1.723, 7.264], [10.682, 7.419, 6.327], [3.684, 2.628, 11.756], [14.296, 10.329, 0.925], [3.582, 10.746, 5.697], [2.155, 4.701, 5.567], [9.511, 3.96, 4.397], [13.846, 5.652, 8.186], [6.543, 8.703, 6.549], [4.307, 6.432, 1.589], [10.344, 13.096, 1.867], [6.841, 4.895, 10.783], [11.824, 4.573, 13.747], [4.76, 13.809, 13.825]]}}, "run_times": ["melt and quench on a learned NEP in LAMMPS, and an anneal on PET-MAD-S 1.6, 6 runs (100 atoms): 1,279 to 1,336 s each on 4 vCPUs (Intel Xeon).", "r²SCAN+rVV10 relaxation in VASP, 6 runs (100 atoms): 529 to 1,456 s each on 16 vCPUs (AMD EPYC, Intel Xeon).", "r²SCAN response to a field in VASP, 4 runs (100 atoms): 1,819 to 2,669 s each on 16 vCPUs (AMD EPYC, Intel Xeon).", "r²SCAN+rVV10 force constants in VASP, 4 runs (100 atoms): 430 to 772 s each on 16 vCPUs (AMD EPYC, Intel Xeon).", "r²SCAN+rVV10 elastic constants in VASP, 6 runs (100 atoms): 702 to 1,080 s each on 16 vCPUs (AMD EPYC, Intel Xeon).", "HSE06 levels in VASP, 4 runs (100 atoms): 176 to 412 s each on 16 vCPUs (AMD EPYC, Intel Xeon).", "r²SCAN optical spectrum in VASP, 4 runs (100 atoms): 327 to 624 s each on 16 vCPUs (AMD EPYC, Intel Xeon)."]}